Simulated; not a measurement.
{"formula": "ZrMnFe", "space_group": "Pm", "property": "relaxed structure and formation energy", "method": {"name": "r²SCAN", "program": "dft", "known_error": "On magnetic metals in our tests, it missed measured formation enthalpies by 0.08 eV per atom and volumes by 2% on average. Its competing phases and elements may have used any of our builds. Put on one zero, their energies agreed within 0.13 meV per atom in nine of ten, but about one magnetic run in fifty ended in another state."}, "notes": ["A learned potential took the relaxation's first steps, and DFT finished it. No distortion of lower symmetry was looked for, except any that an order of spins or orbitals brings, so the crystal may be unstable against one.", "The hull is built from a list of measured and predicted phases of these elements, in the same method. Most of those were relaxed by a learned potential and then loosely by DFT, which in a few left the potential's cell as it was.", "In our tests the cohesive energies of 22 transition metals missed by 0.4 eV per atom on average, and a compound carries its elements' errors in proportion.", "The states at the Fermi level are averaged over about 0.1 eV.", "A label such as Zr1 counts that element's sites, in the structure's order.", "The formation energy is relative to ω-Zr (lower in r²SCAN than its usual form), antiferromagnetic δ-Mn (lower in r²SCAN than its usual form) and ferromagnetic bcc Fe.", "r²SCAN puts the magnetic metals Cr, Fe and Co too low in energy beside many of their compounds, so one that has been made can seem unstable, most of all where that element is among its competing phases. In our tests, the formation energies of CoSb, Co₂P, Zr₂Co, HfCo₂, FeGe, FeSi and Cr₃Si lay about 0.1 to 0.2 eV per atom above measured ones, but those of Pt's alloys with Cr or Fe (CrPt₃, FePt, FePt₃ and Fe₃Pt) lay about as far below.", "r²SCAN can give a metal moments that are too large, or that the real one lacks, and can choose the wrong order.", "r²SCAN's large moments on Mn made several metals' volumes over 5% too large in our tests."], "caution": "Some of these results are doubtful; see the notes after them.", "structure": {"cell": {"a": 5.043, "b": 8.415, "c": 5.052, "beta": 119.55}, "sites": [["Zr", "2c", 0, 0.1904, 0], ["Zr", "2c", 0.3324, 0.3184, 0.6671], ["Mn", "1a", 0.043, 0, 0.5153], ["Mn", "1a", 0.525, 0, 0.5051], ["Mn", "2c", 0.6655, 0.2478, 0.3312], ["Fe", "1a", 0.5237, 0, 0.0003], ["Fe", "1b", 0.332, 0.5, 0.1663], ["Fe", "1b", 0.832, 0.5, 0.6659], ["Fe", "1b", 0.8331, 0.5, 0.1651]], "relaxed_in": "r²SCAN", "before_relaxation": {"source": "a calculated one from the Alexandria database", "space_group": "Amm2", "cell": {"a": 8.112, "b": 4.947, "c": 8.623}, "sites": [["Zr", "4c", 0.1879, 0, 0], ["Zr", "4c", 0.3127, 0, 0.333], ["Mn", "4c", 0.2464, 0, 0.6674], ["Mn", "4d", 0, 0.2452, 0.2498], ["Fe", "2a", 0, 0, 0.4973], ["Fe", "2b", 0.5, 0, 0.8336], ["Fe", "4e", 0.5, 0.249, 0.0831]]}}, "values": {"formation_energy_eV_per_atom": -0.131, "energy_above_hull_meV_per_atom": 54, "cohesive_energy_eV_per_atom": 4.66, "band_gap_eV": 0.0, "states_at_fermi_level_per_eV_per_atom": 0.62, "unenhanced_sommerfeld_coefficient_mJ_per_K2_per_mol_of_atoms": 1.46, "density_g_per_cm3": 7.2, "volume_Å3_per_atom": 15.54, "magnetic_order": "ferrimagnetic", "kind_of_order_is_decided_in_this_method": true, "net_moment_μB_per_formula_unit": 2.09, "dimensions_of_bonding": 3, "is_polar": true, "nearest_neighbours_Å": {"Mn–Fe": 2.45, "Mn–Mn": 2.46, "Fe–Fe": 2.51, "Zr–Fe": 2.89}, "neighbours": {"Zr1": "5 Fe at 2.89 to 3.09 Å, 7 Mn at 2.94 to 3.07 Å and 4 Zr (1 at 3.09, 2 at 3.12 and 1 at 3.20 Å)", "Zr2": "7 Fe at 2.95 to 3.06 Å, 5 Mn at 2.97 to 3.09 Å and 4 Zr (1 at 3.06, 1 at 3.09 and 2 at 3.12 Å)", "Mn1": "2 Fe at 2.45 and 2.63 Å, 4 Mn (1 at 2.46, 1 at 2.59 and 2 at 2.66 Å) and 6 Zr (4 at 2.97 and 2 at 3.02 Å) [icosahedron]", "Mn2": "4 Mn (1 at 2.46, 2 at 2.50 and 1 at 2.59 Å), 2 Fe at 2.50 and 2.55 Å and 6 Zr (2 at 2.94, 2 at 3.07 and 2 at 3.09 Å) [icosahedron]", "Mn3": "2 Mn at 2.50 and 2.66 Å, 4 Fe (1 at 2.54, 1 at 2.57 and 2 at 2.58 Å) and 6 Zr at 2.94 to 2.99 Å [icosahedron]", "Fe1": "6 Mn at 2.45 to 2.63 Å and 6 Zr (2 at 2.89, 2 at 3.06 and 2 at 3.09 Å) [icosahedron]", "Fe2, Fe3 and Fe4": "4 Fe at 2.51 to 2.54 Å, 2 Mn at 2.57 to 2.58 Å and 6 Zr at 2.95 to 2.99 Å [icosahedron]"}, "lowest_mixture_of_other_formulas": [{"formula": "ZrFe2", "space_group": "Fd-3m", "share_of_atoms": 0.5, "formation_energy_eV_per_atom": -0.199, "structure_is_from": "the Materials Project"}, {"formula": "ZrMn2", "space_group": "P6_3/mmc", "share_of_atoms": 0.5, "formation_energy_eV_per_atom": -0.171, "structure_is_from": "the Materials Project"}], "energy_above_that_mixture_meV_per_atom": 54}, "notes_on_the_results": {"notes": ["The crystal's relaxation began in space group Amm2 with 12 atoms in the primitive cell, and didn't keep that symmetry.", "Another structure of this formula, one from the Materials Project in space group Amm2, lies 12 meV per atom below the crystal. That structure has a formation energy of −0.143 eV per atom and 15.6 Å³ per atom, and is listed with 12 atoms in its primitive cell. On its own mesh of k-points, that structure's gap is zero in r²SCAN.", "Against the structure on which the magnetic orders were first compared, the lowest one's relaxation strains the crystal by up to 1.4% and shifts atoms by up to 0.15 Å."]}, "run_times": {"relaxation_and_ground_state": ["The learned potential PET-OMat, first guess at the structure, which DFT may not use (12 atoms): 16 s on 4 vCPUs (AMD EPYC).", "r²SCAN single point (12 atoms, 75 k-points, spin-polarised): 2.0 min on 4 vCPUs (Intel Xeon).", "r²SCAN single point, 3 runs (12 atoms, 256 k-points, spin-polarised, light settings): 53 s to 4.2 min each on 16 vCPUs, summing to 7.7 min.", "r²SCAN relaxation, 5 runs (spin-polarised): from 31 s (12 atoms, 180 k-points, 6 steps) to 1.7 min (24 atoms, 120 k-points, 8 steps) on 16 vCPUs, summing to 5.5 min.", "r²SCAN single point, 37 runs (spin-polarised): from 13 s (12 atoms, 256 k-points, light settings) to 8.4 min (24 atoms, 256 k-points) on 16 vCPUs, summing to 28 min.", "r²SCAN single point with band energies (12 atoms, 512 k-points, bands at 376 k-points, spin-polarised): 2.3 min on 16 vCPUs (AMD EPYC).", "Together these used 12 vCPU-hours."]}}